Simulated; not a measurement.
{"formula": "C8H22Al2F2N2O8P2", "space_group": "P-1", "property": "electronic permittivity and Born charges", "method": {"name": "HSE06 perturbation theory, with the ions held, on the structure from r²SCAN+rVV10", "program": "dft", "known_error": "In our tests of HSE06 on 19 crystals without moments, the electronic permittivity was typically 2% from the measured one, and at worst 35% too low, but no tested crystal was molecular or hydrogen-bonded."}, "notes": ["The indices and the reflectance, at normal incidence, hold well below the gap and above the vibrations, and the polarisability is by Clausius and Mossotti's relation. A single permittivity is a mean over directions, and the single index and the reflectance follow from the mean electronic permittivity. The principal indices are listed lowest first, and the birefringence is their spread.", "Tensors have x along a and y in the plane of a and b, and a Born tensor is that of the atom at its site's listed position, with a row for each direction of the field. An element's sites are numbered in the structure's order.", "The structure's stability wasn't tested in HSE06.", "The remaining notes are on the crystal's structure and ground state.", "The gap in r²SCAN+rVV10 is typically 20 to 30% too narrow, by our tests."], "values": {"electronic_permittivity": 2.23, "refractive_index": 1.49, "principal_refractive_indices": [1.486, 1.497, 1.499], "birefringence": 0.013, "reflectance_below_the_gap": 0.039, "electronic_polarisability_Å3_per_formula_unit": 29.2, "electronic_permittivity_tensor": [[2.24, -0.01, 0.01], [-0.01, 2.23, 0.01], [0.01, 0.01, 2.23]], "born_charges_e": [{"site": "N", "mean": -0.72, "tensor": [[-0.85, 0.07, 0.02], [0.02, -0.62, -0.08], [-0.06, -0.14, -0.69]]}, {"site": "H1", "mean": 0.51, "tensor": [[0.89, 0.38, 0.07], [0.49, 0.46, 0.07], [0.09, 0.08, 0.18]]}, {"site": "H2", "mean": 0.01, "tensor": [[-0.11, -0.04, 0], [-0.11, 0.05, 0.02], [0.05, 0.03, 0.09]]}, {"site": "H3", "mean": 0.06, "tensor": [[0.04, 0, -0.06], [-0.04, 0.09, -0.04], [-0.03, -0.01, 0.05]]}, {"site": "H4", "mean": 0.08, "tensor": [[0.11, -0.04, -0.02], [-0.03, 0.06, -0.03], [-0.03, -0.04, 0.06]]}, {"site": "H5", "mean": 0.07, "tensor": [[0.09, 0.02, -0.03], [0.01, 0.07, -0.08], [-0.03, -0.07, 0.05]]}, {"site": "H6", "mean": 0.06, "tensor": [[0.06, 0, 0.03], [0.03, 0.09, -0.02], [0.02, 0, 0.05]]}, {"site": "H7", "mean": 0.01, "tensor": [[-0.03, -0.02, 0.08], [-0.02, 0.08, 0.03], [0.03, 0, -0.03]]}, {"site": "H8", "mean": 0.55, "tensor": [[1.0, -0.4, -0.06], [-0.52, 0.44, 0.04], [-0.09, 0.05, 0.2]]}, {"site": "H9", "mean": 0.02, "tensor": [[0.07, 0.04, 0], [0.03, 0.01, 0.13], [0.02, 0.12, -0.02]]}, {"site": "H10", "mean": 0.02, "tensor": [[0.02, 0.11, 0.02], [0.11, -0.05, -0.01], [0.02, 0.01, 0.1]]}, {"site": "H11", "mean": 0.0, "tensor": [[-0.07, -0.12, -0.01], [-0.05, -0.01, 0.01], [0, -0.01, 0.09]]}, {"site": "Al", "mean": 2.77, "tensor": [[2.94, -0.17, 0.12], [0.06, 2.78, 0.06], [-0.12, 0.05, 2.57]]}, {"site": "C1", "mean": 0.28, "tensor": [[0.21, -0.01, 0.01], [0, 0.25, -0.11], [0.01, -0.22, 0.39]]}, {"site": "C2", "mean": 0.48, "tensor": [[0.23, -0.05, 0.02], [-0.07, 0.4, 0.23], [0.06, 0.33, 0.8]]}, {"site": "C3", "mean": -0.06, "tensor": [[0.08, 0.02, -0.04], [0.04, -0.05, 0], [-0.08, 0, -0.22]]}, {"site": "C4", "mean": -0.03, "tensor": [[0.01, 0.07, -0.02], [0.09, -0.02, -0.05], [-0.01, -0.11, -0.09]]}, {"site": "P", "mean": 3.33, "tensor": [[3.42, 0.14, -0.15], [-0.04, 3.55, 0.17], [0.06, 0.08, 3.0]]}, {"site": "O1", "mean": -1.63, "tensor": [[-2.42, 0.68, -0.19], [0.58, -1.52, 0.04], [-0.15, 0.04, -0.96]]}, {"site": "O2", "mean": -1.61, "tensor": [[-1.17, -0.04, -0.21], [-0.03, -1.4, -0.46], [-0.16, -0.41, -2.26]]}, {"site": "O3", "mean": -1.58, "tensor": [[-1.74, 0.07, 0.04], [0.14, -2.01, -0.35], [0.06, -0.3, -0.99]]}, {"site": "O4", "mean": -1.6, "tensor": [[-1.92, -0.69, 0.27], [-0.64, -1.65, 0.28], [0.19, 0.29, -1.23]]}, {"site": "F", "mean": -1.0, "tensor": [[-0.86, -0.03, 0.09], [-0.04, -1.0, 0.16], [0.16, 0.19, -1.14]]}]}, "structure": {"cell": {"a": 4.975, "b": 9.104, "c": 10.513, "alpha": 64.81, "beta": 85.12, "gamma": 77.54}, "sites": [["N", "2i", 0.0476, 0.3635, 0.1926], ["H", "2i", 0.1058, 0.7023, 0.7986], ["H", "2i", -0.0358, 0.1468, 0.4624], ["H", "2i", 0.138, 0.5941, 0.0589], ["H", "2i", 0.1743, 0.2183, 0.5413], ["H", "2i", 0.1958, 0.5169, 0.5449], ["H", "2i", 0.2181, 0.413, 0.929], ["H", "2i", 0.2311, 0.4499, 0.3107], ["H", "2i", 0.2403, 0.2967, 0.1816], ["H", "2i", 0.2342, 0.3872, 0.7258], ["H", "2i", 0.3195, 0.1374, 0.4186], ["H", "2i", 0.3756, 0.5698, 0.6505], ["Al", "2i", 0.2938, 0.8835, 0.1769], ["C", "2i", 0.0114, 0.48, 0.9363], ["C", "2i", 0.0644, 0.3831, 0.3269], ["C", "2i", 0.1362, 0.2105, 0.4441], ["C", "2i", 0.2013, 0.5156, 0.6486], ["P", "2i", 0.2981, 0.8983, 0.8746], ["O", "2i", 0.0186, 0.0513, 0.1413], ["O", "2i", 0.3701, 0.8353, 0.032], ["O", "2i", 0.4031, 0.7628, 0.8262], ["O", "2i", 0.4202, 0.0545, 0.7903], ["F", "2i", 0.23, 0.715, 0.3131]], "relaxed_in": "r²SCAN+rVV10", "starting_structure": "a measured one from the Crystallography Open Database"}, "ground_state": {"method": "r²SCAN+rVV10", "program": "dft", "energy_above_hull_meV_per_atom": 66, "magnetic_order": "none"}, "notes_on_the_results": {"notes": ["The remaining notes are on the crystal's structure and ground state.", "Its volume ends 5% smaller than in the measured structure from which it began. The calculation leaves out thermal and zero-point expansion."]}, "run_times": {"this_property": ["HSE06 single point (46 atoms, 12 k-points): 27 s on 16 vCPUs (Intel Xeon).", "HSE06 DFPT permittivity and Born charges with their ground state (46 atoms, 12 k-points, further k-points of its own for the field's response): 73 s on 32 vCPUs (Intel Xeon).", "Together these used 46 vCPU-minutes."]}}